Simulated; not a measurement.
{"formula": "MnCrWO6", "space_group": "P-1", "property": "relaxed structure and formation energy", "method": {"name": "r²SCAN+U (U = 1.7 eV on Mn, 1 eV on Cr and 3 eV on W)", "program": "dft", "known_error": "On oxides and halides with a U in our tests, it missed measured formation enthalpies by 0.03 eV per atom and volumes by 1% on average. Its competing phases and elements may have used any of our builds. Put on one zero, their energies agreed within 0.13 meV per atom in nine of ten, but about one magnetic run in fifty ended in another state."}, "notes": ["A learned potential took the relaxation's first steps, and DFT finished it. No distortion of lower symmetry was looked for, except any that an order of spins or orbitals brings, so the crystal may be unstable against one.", "The values with spin–orbit coupling rest on a further run, with no atom moved and the spins started along c. All the others leave it out.", "The hull is built from a list of measured and predicted phases of these elements, in the same method. Most of those were relaxed by a learned potential and then loosely by DFT, which in a few left the potential's cell as it was.", "The energies of the metals with a U, and of O₂, F₂ and Cl₂, each have a shift that is fitted to measured formation enthalpies.", "A label such as Mn1 counts that element's sites, in the structure's order.", "The formation energy is relative to Mn's fitted energy, Cr's fitted energy, W's fitted energy and O₂'s fitted energy.", "Our list of phases has no other structure of this formula, so none was compared.", "Its gap is called direct or indirect in the zone of the magnetic cell, which is twice as large as the crystal's primitive cell and folds its bands.", "The formation energy isn't corrected for spin–orbit coupling.", "In our tests on oxides, the gap in r²SCAN with a U missed measured ones by 0.5 eV on average, and was about as often too wide as too narrow.", "r²SCAN+U can choose the wrong magnetic order, or give one to a crystal that really has none.", "With a U, an order of the d orbitals can distort a crystal far more than it really does."], "caution": "Some of these results are doubtful; see the notes after them.", "values": {"formation_energy_eV_per_atom": -2.139, "energy_above_hull_meV_per_atom": 76, "band_gap_eV": 1.01, "gap_is_direct": false, "least_direct_gap_eV": 1.04, "density_g_per_cm3": 6.77, "volume_Å3_per_atom": 10.55, "magnetic_order": "antiferromagnetic", "kind_of_order_is_decided_in_this_method": true, "net_moment_μB_per_formula_unit": 0.0, "band_gap_with_spin_orbit_eV": 1.0, "dimensions_of_bonding": 3, "is_polar": false, "nearest_neighbours_Å": {"W–O": 1.86, "Mn–O": 1.95, "Cr–O": 1.96}, "neighbours": {"Mn1 and Mn2": "6 O (4 at 1.95 to 1.98 and 2 at 2.25 to 2.26 Å) [MnO₆ octahedron, uneven bonds]", "Cr": "6 O (2 at 1.96 and 4 at 1.98 Å) [CrO₆ octahedron, angles 83 to 96°]", "W": "6 O at 1.86 to 1.97 Å [WO₆ octahedron, angles 85 to 93°]", "O1, O2, O3 and O4": "1 W at 1.93 to 1.97 Å, 1 Cr at 1.98 Å and 1 Mn at 1.95 to 1.98 Å", "O5 and O6": "1 W at 1.86 Å, 1 Cr at 1.96 Å (W–O–Cr 94°) and 1 Mn at 2.25 to 2.26 Å"}, "shortest_distances_of_other_pairs_Å": {"Cr–W": 2.79, "Mn–W": 3.52, "Mn–Cr": 3.53}, "lowest_mixture_of_other_formulas": [{"formula": "Cr2WO6", "space_group": "P4_2/mnm", "share_of_atoms": 0.5, "formation_energy_eV_per_atom": -2.315, "structure_is_from": "the Materials Project"}, {"formula": "MnWO4", "space_group": "P2/c", "share_of_atoms": 0.333, "formation_energy_eV_per_atom": -2.255, "structure_is_from": "the Materials Project"}, {"formula": "MnO2", "space_group": "P4_2/mnm", "share_of_atoms": 0.167, "formation_energy_eV_per_atom": -1.836, "structure_is_from": "the Materials Project"}], "energy_above_that_mixture_meV_per_atom": 76}, "structure": {"cell": {"a": 4.931, "b": 4.933, "c": 8.873, "alpha": 92.01, "beta": 92.41, "gamma": 118.11}, "sites": [["Mn", "1a", 0, 0, 0], ["Mn", "1b", 0, 0, 0.5], ["Cr", "2i", 0.3328, 0.666, 0.2502], ["W", "2i", 0.3358, 0.6631, 0.7497], ["O", "2i", 0.0028, 0.6643, 0.3712], ["O", "2i", 0.015, 0.6781, 0.868], ["O", "2i", 0.321, 0.9863, 0.6311], ["O", "2i", 0.3352, 0.9969, 0.1293], ["O", "2i", 0.3572, 0.3689, 0.8677], ["O", "2i", 0.3689, 0.3552, 0.368]], "relaxed_in": "r²SCAN+U (U = 1.7 eV on Mn, 1 eV on Cr and 3 eV on W)", "before_relaxation": {"source": "a calculated one from the Alexandria database", "space_group": "P-31c", "cell": {"a": 5.088, "c": 9.077}, "sites": [["Mn", "2b", 0, 0, 0], ["Cr", "2c", "1/3", "2/3", 0.25], ["W", "2d", "2/3", "1/3", 0.25], ["O", "12i", 0.0061, 0.3522, 0.6324]]}}, "notes_on_the_results": {"notes": ["The crystal's structure is within 0.1 Å of space group C2/c.", "The crystal's relaxation began in space group P-31c with 18 atoms in the primitive cell, and didn't keep that symmetry.", "Through its 6 O, each Mn shares corners with 6 Cr and 6 W. Through its 6 O, Cr shares edges with 3 W, and corners with 6 Mn. Through its 6 O, W shares edges with 3 Cr, and corners with 6 Mn.", "Against the structure on which the magnetic orders were first compared, the lowest one's relaxation strains the crystal by up to 4.4% and shifts atoms by up to 0.11 Å.", "Occupations of the d shells' natural orbitals, out of 1 for each spin, with U = 1 eV on Cr and 1.7 eV on Mn and 3 eV on W: Mn2, majority 0.99 × 3, 0.97, 0.47 and minority 0.22, 0.13, 0.08, 0.05, 0.04; Mn1, majority 0.99 × 3, 0.97, 0.50 and minority 0.21, 0.12, 0.07, 0.05 × 2; Cr, majority 0.97, 0.96, 0.94, 0.32, 0.31 and minority 0.25 × 2, 0.11, 0.10, 0.09; W, majority 0.40 × 2, 0.34 × 2, 0.33 and minority 0.40, 0.39, 0.34, 0.33, 0.32.", "The electrons with a U may settle in several states, and this is the lowest that a search found in this cell. The orbitals with a U have less symmetry than the starting structure, and the atoms were free to follow."]}, "run_times": {"relaxation_and_ground_state": ["The learned potential PET-OMat, first guess at the structure, which DFT may not use (18 atoms): 10 s on 4 vCPUs (AMD EPYC).", "r²SCAN+U single point, 6 runs (18 atoms, 48 k-points, spin-polarised): 13 to 42 s each on 4 vCPUs (AMD EPYC), summing to 2.6 min.", "r²SCAN+U single point, 39 runs (spin-polarised): from 8 s (36 atoms, 16 k-points, light settings) to 82 s (36 atoms, 96 k-points, light settings) on 16 vCPUs, summing to 18 min.", "r²SCAN+U search for the lowest filling of the orbitals, 3 runs (spin-polarised, light settings): from 22 s (36 atoms, 8 k-points) to 83 s (18 atoms, 18 k-points) on 4 vCPUs (AMD EPYC), summing to 3.0 min.", "r²SCAN+U relaxation, 9 runs (spin-polarised): from 23 s (18 atoms, 320 k-points, 7 steps) to 2.8 min (36 atoms, 108 k-points, 13 steps) on 16 vCPUs (AMD EPYC), summing to 12 min.", "r²SCAN+U single point with band energies, 4 runs (36 atoms, spin-polarised): from 16 s (16 k-points, bands at 16 k-points) to 76 s (108 k-points, bands at 102 k-points) on 16 vCPUs (AMD EPYC), summing to 3.0 min.", "r²SCAN+U+SOC single point with band energies (36 atoms, 16 k-points, bands at 16 k-points): 59 s on 16 vCPUs (AMD EPYC).", "Together these used 9.3 vCPU-hours."]}}